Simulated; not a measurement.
{"formula": "CsRbZrO3", "space_group": "C2/c", "property": "orbital make-up of the electronic states", "method": {"name": "r²SCAN, with Löwdin's projections of the states", "program": "our DFT code", "known_error": "In our tests on 61 crystals, our DFT code and VASP agreed within 0.05 eV on a centre and 1 point on a share nine times in ten, but another choice of orbitals often changes a share by 10 to 60% of itself, and typically moves a centre by 0.1 eV, or by 0.3 for an early metal's d and 0.7 for a metal's p."}, "notes": ["Our DFT code projects the states on free atoms' orbitals, made orthogonal by Löwdin's method, and our own script averages over energy, so counts and shares are approximate.", "A shell's centre is the mean energy of the middle 80% of its filled states, over all its element's atoms, and its marks are the means around their 10% and 90% points. Its count includes its share of the bonds, so a formally empty shell has one too.", "What a shell has below the lowest energy that is counted, as in the 2s bands of N, O and F, is left out, so its count can be short.", "Energies are from the valence-band top, and states are counted down to −12 eV, or −17 for Cs 5p and Rb 4p. A shell may have gaps between its marks, so its centre is a mean and needn't be a level. Weight in a distant band can pull a mark far out, and the centre too.", "The shares of the highest filled and the lowest empty state are means over any states that are degenerate with them. Those within 0.3 eV can differ, since a flatter band nearby can outweigh that state.", "The empty d shell of Cs isn't projected on, so the other atoms' shares take in part of that weight.", "These states are calculated without spin–orbit coupling, which would split Cs 5p and Rb 4p.", "The remaining notes are on the crystal's structure and ground state.", "The gap in r²SCAN is typically 20 to 30% too narrow, by our tests."], "caution": "Some of these results are doubtful; see the notes after them.", "values": {"filled_shells": {"Cs 5p": {"electrons_per_atom": 5.9, "centre_eV": -7.59, "lower_mark_eV": -7.8, "upper_mark_eV": -7.3}, "Rb 4p": {"electrons_per_atom": 6.0, "centre_eV": -9.34, "lower_mark_eV": -9.6, "upper_mark_eV": -8.9}, "Zr 4d": {"electrons_per_atom": 1.9, "centre_eV": -2.04, "lower_mark_eV": -2.7, "upper_mark_eV": -1.1}, "O 2p": {"electrons_per_atom": 5.1, "centre_eV": -1.2, "lower_mark_eV": -2.5, "upper_mark_eV": -0.3}}, "shares_within_0.3_eV_of_the_valence_band_top_percent": {"O 2p": 95, "the rest": 4}, "shares_within_0.3_eV_of_the_conduction_band_bottom_percent": {"O 2p": 2, "Zr 4d": 1, "the rest": 97}, "shares_of_the_highest_filled_state_percent": {"O 2p": 96, "the rest": 3}, "shares_of_the_lowest_empty_state_percent": {"Zr 4d": 1, "the rest": 99}}, "structure": {"cell": {"a": 6.682, "b": 12.991, "c": 5.969, "beta": 96.25}, "sites": [["Cs", "4e", 0, 0.2511, 0.25], ["Rb", "4e", 0, 0.5865, 0.25], ["Zr", "4e", 0, 0.9506, 0.25], ["O", "4e", 0, 0.802, 0.25], ["O", "8f", 0.1946, 0.0196, 0.4977]], "relaxed_in": "r²SCAN", "starting_structure": "a calculated one from the Alexandria database"}, "ground_state": {"method": "r²SCAN", "program": "our DFT code", "energy_above_hull_meV_per_atom": 11, "magnetic_order": "none"}, "notes_on_the_results": {"notes": ["The highest energy at which Cs 5p holds most of the states is −7.17 eV, and the next band begins 4.35 eV above that. The highest energy at which Rb 4p holds most of the states is −9.17 eV, and the next band begins 1.25 eV above that.", "The rest of the states lies in shells that aren't named, such as most elements' outer s, or in no orbital, as between the atoms. At the conduction-band bottom it is so large that the named shells are a poor description. Most metals' empty p shells aren't projected on, so their neighbours' counts and shares take in part of that weight."]}, "run_times": {"this_property": ["Our DFT code, r²SCAN single point with density of states (12 atoms, 5×5×5 k-mesh, 10×10×10 k-mesh for the density of states): 51 s on 16 vCPUs (Intel Xeon)."]}}